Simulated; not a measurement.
{"formula": "YCoPd2Ga4", "space_group": "R-3m", "property": "magnetic ground state among collinear orders", "method": {"name": "r²SCAN", "program": "dft", "known_error": "On metals of V to Ni other than oxides and halides in our tests, it told rightly whether a magnet has a net moment or is an antiferromagnet in 82 of 96, made strong magnets' net moments 14% too large on average, and gave moments to 13 of 22 that have no magnetic order. Its competing phases and elements may have used any of our builds. Put on one zero, their energies agreed within 0.13 meV per atom in nine of ten, but about one magnetic run in fifty ended in another state."}, "notes": ["The moments are spins alone, and a site's is that within a sphere whose radius is about 0.4 of its atom's shortest bond.", "r²SCAN puts the magnetic metals Cr, Fe and Co too low in energy beside many of their compounds, so one that has been made can seem unstable, most of all where that element is among its competing phases.", "Plain r²SCAN's moments in the antiferromagnetic metals that we tested were about right where the measured ones are large, but 1 to 2 μB too high where those are about 2 μB or less. Plain r²SCAN also gives moments, small or large, to many metals that have no magnetic order."], "caution": "Some of these results are doubtful; see the notes after them.", "values": {"magnetic_order": "antiferromagnetic", "kind_of_order_is_decided_in_this_method": true, "net_moment_μB_per_formula_unit": 0.0, "site_moments_μB": {"Co": [1.5, -1.5]}, "list_of_orders": [{"order": "the ground state's order (spins opposed in 2/3 of the Co–Co pairs at 4.20 Å, 2/3 at 7.28 Å and 1/3 at 8.89 Å)", "energy_meV_per_magnetic_atom": -21}, {"order": "spins opposed in 2/3 of the Co–Co pairs at 4.20 Å, 2/3 at 7.28 Å and 2/3 at 8.89 Å", "energy_meV_per_magnetic_atom": -18.0}, {"order": "spins opposed in none of the Co–Co pairs at 4.20 Å, none at 7.28 Å and all at 8.89 Å", "energy_meV_per_magnetic_atom": -6.0}, {"order": "parallel spins", "energy_meV_per_magnetic_atom": 0}]}, "structure": {"cell": {"a": 4.206, "c": 25.668}, "sites": [["Y", "3a", 0, 0, 0], ["Co", "3b", 0, 0, 0.5], ["Pd", "6c", 0, 0, 0.2372], ["Ga", "6c", 0, 0, 0.1341], ["Ga", "6c", 0, 0, 0.4013]], "relaxed_in": "r²SCAN", "starting_structure": "a calculated one from the Alexandria database"}, "ground_state": {"method": "r²SCAN", "program": "dft", "energy_above_hull_meV_per_atom": 77}, "notes_on_the_results": {"notes": ["By their coarse meshes of k-points, the list's energies can be several meV off.", "Spins are opposed in 2/3 of the Co–Co pairs at 4.21 Å. The spins form alternating (101) layers, 3.6 Å apart.", "This is the lowest state found from six collinear starts. The list's distances and energies, per Co, are from rougher runs with fewer k-points, on the structure relaxed from parallel spins. With the two compared states relaxed and with the full k-points, this state lies 14.2 meV per Co below parallel spins. The list leaves out further states, from +11.9 up.", "In its magnetic order, a distortion strains the crystal by up to 0.5%, which is averaged out in the structure that is given."]}}